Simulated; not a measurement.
{"formula": "Se2Br2", "space_group": "Aea2", "property": "refractive index and optical absorption", "method": {"name": "r²SCAN+rVV10 by independent particles, moved to HSE06's gap, without excitons, local fields, phonons or spin–orbit coupling", "program": "dft", "known_error": "In our tests on three crystals of molecules or rare-gas atoms the refractive index was 6 to 9% too high, partly because their relaxed cells are denser than the measured ones."}, "notes": ["Local fields, which are strong in a molecule or a molecular ion, would lower the index most along its bonds, and can halve the birefringence.", "The onsets rest on HSE06's gap, which is too narrow in such crystals, and leave out excitons, which lower a real edge and so take back much of that error, or reverse it. In our two tests, that gap lay 0.3 and 0.4 eV above the measured edge of absorption."], "caution": "The crystal's structure or ground state is in some doubt; see the notes after the results.", "values": {"refractive_index_at_long_wavelengths": 2.52, "electronic_permittivity": 6.34, "refractive_index_at_589_nm": 2.85, "refractive_index_at_589_nm_by_polarisation": {"along a": 3.12, "along b": 2.61, "along c": 2.79}, "birefringence_at_long_wavelengths": 0.428, "birefringence_at_589_nm": 0.516, "abbe_number": null, "onset_of_direct_absorption_at_1_per_μm_eV": 2.59, "onset_above_band_gap_eV": 0.39, "onset_of_direct_absorption_at_10_per_μm_eV": 2.63, "direct_absorption_at_589_nm_per_μm": 0, "efficiency_of_an_ideal_solar_cell_0.5_μm_thick_by_direct_absorption_percent": 9.0}, "structure": {"cell": {"a": 14.528, "b": 6.495, "c": 5.071}, "sites": [["Se", "8b", 0.0508, 0.132, 0], ["Br", "8b", 0.1684, 0.065, 0.3233]], "relaxed_in": "r²SCAN+rVV10", "starting_structure": "a measured one from the Crystallography Open Database"}, "ground_state": {"method": "r²SCAN+rVV10", "program": "dft", "energy_above_hull_meV_per_atom": 1, "magnetic_order": "none"}, "notes_on_the_results": {"notes": ["Every transition is moved up by 0.73 eV, which makes the least direct gap 2.59 eV, as in HSE06. The band gap in HSE06 is 2.20 eV, and without phonons nothing is absorbed between the two.", "The transition across r²SCAN+rVV10's least direct gap, at Γ, is weak: its Kane energy 2|p|²/m is 0.39 eV, as a mean over polarisations (0.00 along a, 1.2 along b and 0.00 along c). The first transition at that point whose mean Kane energy is 1 eV or more lies 1.56 eV higher. But absorption is strong just above that gap, so the transition across the least direct gap doesn't describe the edge.", "Up to 10 eV, the mean ε₂, smoothed by 0.1 eV, has peaks of 8.4 at 3.8 eV, 7.5 at 5.8 eV and 2.7 at 7.4 eV.", "The mean index rises by 0.6311 from 656 to 486 nm, for an Abbe number of 2.9, which doesn't count, since the crystal absorbs at or near those wavelengths.", "Sunlight (AM1.5G) offers 10.6 mA/cm² above the band gap of 2.20 eV, of which a film 500 nm thick on a mirror, with no reflection at its front, absorbs 5.2 by direct transitions. With only the radiative loss of a perfect absorber with that gap, a film's efficiency would be 9.0%. With so indirect a gap a real film also absorbs with a phonon's help, as silicon does, and could be far more efficient.", "The remaining notes are on the crystal's structure and ground state.", "Its volume ends 5% smaller than in the measured structure from which it began. The calculation leaves out thermal and zero-point expansion.", "In our tests on crystals of molecules, so narrow a gap in r²SCAN+rVV10 was typically 25 to 40% narrower than HSE06's, which may itself be too narrow."]}, "run_times": {"this_property": ["HSE06 single point with band energies (8 atoms, 50 k-points, bands at 5 k-points): 29 s on 16 vCPUs (AMD EPYC).", "r²SCAN+rVV10 single point with independent-particle optics (8 atoms, 72 k-points, 36-point k-mesh for the optics, 89 bands, k·p interpolation between the k-points): 44 s on 4 vCPUs (AMD EPYC).", "r²SCAN+rVV10 single point with independent-particle optics (8 atoms, 72 k-points, 1 k-point for the optics, 16 empty bands): 27 s on 4 vCPUs (AMD EPYC).", "Together these used 12 vCPU-minutes."]}}